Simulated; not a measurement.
{"formula": "BeCrSnF6", "space_group": "P1", "property": "relaxed structure and formation energy", "method": {"name": "r²SCAN+U+rVV10 (U = 1 eV on Cr)", "program": "dft", "known_error": "On oxides and halides with a U in our tests, it missed measured formation enthalpies by 0.03 eV per atom and volumes by 2% on average; but in 131 F-rich crystals, r²SCAN+rVV10, mostly without a U, made every volume smaller than the measured one, by 6% on average. Its competing phases and elements may have used any of our builds. Put on one zero, their energies agreed within 0.13 meV per atom in nine of ten, but about one magnetic run in fifty ended in another state."}, "notes": ["A learned potential took the relaxation's first steps, and DFT finished it. No distortion of lower symmetry was looked for, except any that an order of spins or orbitals brings, so the crystal may be unstable against one.", "The values with spin–orbit coupling rest on a further run, with no atom moved and the spins started along c. All the others leave it out.", "The hull is built from a list of measured and predicted phases of these elements, in the same method. Most of those were relaxed by a learned potential and then loosely by DFT, which in a few left the potential's cell as it was.", "The energies of the metals with a U, and of O₂, F₂ and Cl₂, each have a shift that is fitted to measured formation enthalpies.", "In our tests on fluorides of Cr and Co, the method favoured the metal's higher valence by about 0.2 eV per metal atom, which bears on the energy above the hull.", "A label such as F1 counts that element's sites, in the structure's order.", "The formation energy is relative to hcp Be, Cr's fitted energy, grey Sn and F₂'s fitted energy.", "Our list of phases has no other structure of this formula, so none was compared.", "In our tests on five chlorides and bromides, the gap in r²SCAN with a U was up to 1.5 eV too narrow. We have tested no fluoride, whose gap may be several eV too narrow.", "r²SCAN+U+rVV10 can choose the wrong magnetic order, or give one to a crystal that really has none."], "caution": "Some of these results are doubtful; see the notes after them.", "values": {"formation_energy_eV_per_atom": -2.843, "energy_above_hull_meV_per_atom": 83, "band_gap_eV": 2.45, "gap_is_direct": false, "least_direct_gap_eV": 2.52, "density_g_per_cm3": 3.97, "volume_Å3_per_atom": 13.64, "magnetic_order": "ferromagnetic", "kind_of_order_is_decided_in_this_method": false, "net_moment_μB_per_formula_unit": 4.0, "formation_energy_with_spin_orbit_eV_per_atom": -2.839, "band_gap_with_spin_orbit_eV": 2.44, "dimensions_of_bonding": 3, "is_polar": true, "nearest_neighbours_Å": {"Be–F": 1.52, "Cr–F": 1.96, "Sn–F": 2.09}, "neighbours": {"Be": "4 F at 1.52 to 1.58 Å [BeF₄ tetrahedron, angles 104 to 113°]", "Cr": "6 F (4 at 1.96 to 2.04 and 2 at 2.38 to 2.58 Å) [CrF₆ octahedron, uneven bonds, angles 64 to 105°]", "Sn": "5 F (3 at 2.09 to 2.20 and 2 at 2.50 to 2.73 Å) [3 more F at 3.23 to 3.29 Å]", "F1": "1 Be at 1.53 Å, 1 Cr at 2.38 Å and 1 Sn at 2.50 Å", "F2 and F4": "1 Cr at 1.96 to 1.98 Å and 1 Sn at 2.09 to 2.16 Å (Cr–F–Sn 140 to 141°)", "F3": "1 Be at 1.52 Å and 1 Cr at 1.96 Å", "F5": "1 Be at 1.58 Å, 1 Cr at 2.04 Å and 1 Sn at 2.73 Å", "F6": "1 Be at 1.57 Å, 1 Sn at 2.20 Å and 1 Cr at 2.58 Å"}, "shortest_distances_of_other_pairs_Å": {"Be–Cr": 2.91, "Be–Sn": 3.43, "Cr–Sn": 3.73}, "lowest_mixture_of_other_formulas": [{"formula": "CrF3", "space_group": "R-3c", "share_of_atoms": 0.444, "formation_energy_eV_per_atom": -3.045, "structure_is_from": "the Materials Project"}, {"formula": "BeF2", "space_group": "P3_121", "share_of_atoms": 0.333, "formation_energy_eV_per_atom": -3.505, "structure_is_from": "the Materials Project"}, {"formula": "SnF2", "space_group": "Pbcn", "share_of_atoms": 0.167, "formation_energy_eV_per_atom": -2.426, "structure_is_from": "our own calculations"}, {"formula": "Sn", "share_of_atoms": 0.056}], "energy_above_that_mixture_meV_per_atom": 83}, "structure": {"cell": {"a": 4.971, "b": 4.942, "c": 5.465, "alpha": 82.85, "beta": 67.17, "gamma": 85.8}, "sites": [["Be", "1a", 0, 0, 0], ["Cr", "1a", 0.4055, 0.1358, 0.3476], ["Sn", "1a", 0.7398, 0.5898, 0.6833], ["F", "1a", 0.1112, 0.8656, 0.7391], ["F", "1a", 0.1453, 0.464, 0.4121], ["F", "1a", 0.2341, 0.0129, 0.1134], ["F", "1a", 0.6107, 0.2357, 0.5644], ["F", "1a", 0.7269, 0.8463, 0.2159], ["F", "1a", 0.8749, 0.2945, 0.9531]], "relaxed_in": "r²SCAN+U+rVV10 (U = 1 eV on Cr)", "before_relaxation": {"source": "a calculated one from the Alexandria database", "space_group": "P1", "cell": {"a": 5.116, "b": 5.199, "c": 5.521, "alpha": 83.18, "beta": 68.24, "gamma": 85.34}, "sites": [["Be", "1a", 0, 0, 0], ["Cr", "1a", 0.4113, 0.1246, 0.3484], ["Sn", "1a", 0.7597, 0.5755, 0.6712], ["F", "1a", 0.1122, 0.8757, 0.7369], ["F", "1a", 0.1562, 0.4477, 0.4096], ["F", "1a", 0.2323, 0.007, 0.1142], ["F", "1a", 0.6114, 0.2373, 0.5669], ["F", "1a", 0.738, 0.8495, 0.2123], ["F", "1a", 0.8639, 0.2828, 0.9621]]}}, "notes_on_the_results": {"notes": ["The lowest orders that were compared lie within 1 meV per magnetic atom of each other, so in this method the crystal would order only below about 10 K, if at all, unless other pairs of spins couple more strongly.", "Through its 4 F, Be shares an edge with 1 Cr, and corners with 2 Cr and 3 Sn. Through its 6 F, Cr shares an edge with 1 Be, and corners with 2 Be and 5 Sn. Through its 5 F, Sn shares corners with 3 Be and 5 Cr.", "The SnF₂ in the mixture lies 5 meV per atom below a measured form, which is in space group C2/c (COD 1523455).", "The magnetic order is undecided, since the lowest states are too close to rank with confidence.", "The gap depends on the order: in r²SCAN+U+rVV10 and on the same k-points, another state, with opposed spins and no net moment, has a gap that is 0.07 eV wider.", "Occupations of the d shells' natural orbitals, out of 1 for each spin, with U = 1 eV on Cr: Cr, majority 0.99 × 2, 0.98, 0.95, 0.17 and minority 0.13, 0.06, 0.05, 0.04, 0.03.", "The electrons with a U may settle in several states, and this is the lowest that a search found in this cell.", "The band gap is indirect, from the zone-boundary point k = (0, 0.5, 0.5) to the zone-boundary point k = (0, 0, 0.5). Both edges of the gap belong to the majority spin. The least direct gap within one spin lies at the zone-boundary point k = (0, 0, 0.5). Here k is in the reciprocal axes of the conventional cell."]}, "run_times": {"relaxation_and_ground_state": ["The learned potential PET-OMat, first guess at the structure, which DFT may not use (9 atoms): 8 s on 4 vCPUs (AMD EPYC).", "r²SCAN+U+rVV10 single point, 7 runs (9 atoms, spin-polarised): from 11 s (48 k-points, light settings) to 35 s (80 k-points) on 4 vCPUs (Intel Xeon), summing to 2.1 min.", "r²SCAN+U+rVV10 single point, 7 runs (18 atoms, spin-polarised, light settings): from 4 s to 16 s (both of those: 24 k-points) on 16 vCPUs, summing to 68 s.", "r²SCAN+U+rVV10 search for the lowest filling of the orbitals, 2 runs (9 atoms, 3×3×3 k-mesh, spin-polarised, light settings): 17 s each on 4 vCPUs (Intel Xeon).", "r²SCAN+U+rVV10 relaxation, 4 runs (spin-polarised): from 12 s (9 atoms, 80 k-points, 11 steps) to 42 s (9 atoms, 336 k-points, 2 steps) on 16 vCPUs, summing to 2.0 min.", "r²SCAN+U+rVV10 single point with band energies, 2 runs (9 atoms, 336 k-points, spin-polarised): 17 s (bands at 277 k-points) and 38 s (bands at 29 k-points) on 16 vCPUs.", "r²SCAN+U+rVV10 single point with band energies (9 atoms, 48 k-points, bands at 19 k-points, spin-polarised): 21 s on 4 vCPUs (Intel Xeon).", "r²SCAN+U+rVV10+SOC single point with band energies (9 atoms, 48 k-points, bands at 19 k-points): 16 s on 16 vCPUs (Intel Xeon).", "Together these used 81 vCPU-minutes."]}}